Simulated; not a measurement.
{"formula": "NaFeS2", "space_group": "C2/m", "property": "effective masses", "method": {"name": "r²SCAN+rVV10 without spin–orbit coupling or phonons, as the bare bands' conductivity masses, averaged over each edge's carriers at 300 K", "program": "The DFT code and BoltzTraP2 26.3.1", "known_error": "We have no test on magnets or on bands as narrow as its electrons', whose masses depend strongly on the functional, and whose real carriers often hop as small polarons."}, "notes": ["A carrier's mass is the harmonic mean over directions.", "The distance to the next band is the least at one k-point, among the states within 0.1 eV of the edge.", "The moments are held in their order, which a real crystal may have lost at 300 K. Another order, even of nearly the same energy, can halve or double a heavy mass.", "Coordinates of k are in the reciprocal axes of the conventional cell.", "The remaining notes are on the crystal's structure and ground state.", "Another structure of this formula, one from our own calculations in space group P-1, lies 21 meV per atom below the crystal.", "Without a U, the gap in r²SCAN+rVV10 of a compound with moments on an open d shell can be several times too narrow.", "r²SCAN+rVV10 can choose the wrong magnetic order, or give one to a crystal that really has none."], "caution": "Some of these results are doubtful; see the notes after them.", "structure": {"cell": {"a": 11.972, "b": 5.321, "c": 6.045, "beta": 114.41}, "sites": [["Na", "4i", 0.1891, 0, 0.7576], ["Fe", "4g", 0, 0.2511, 0], ["S", "4i", 0.1394, 0, 0.2662], ["S", "4i", 0.4131, 0, 0.1781]], "relaxed_in": "r²SCAN+rVV10", "starting_structure": "a calculated one from the Materials Project"}, "values": {"electron_mass_mₑ": 5.4, "electron_masses_by_direction_mₑ": {"along b": 2.8, "at 22° from [10−1]": 8.0, "at 17° from [101]": 16}, "electron_density_of_states_mass_mₑ": 8.7, "effective_density_of_conduction_states_at_300_K_per_cm3": 6.4e+20, "conduction_bottom_at": "Γ", "distance_to_the_next_conduction_band_of_its_spin_eV": 0.04, "hole_mass_mₑ": 2.0, "hole_masses_by_direction_mₑ": {"along b": 0.91, "along c": 2.6, "normal to the bc plane": 20}, "hole_density_of_states_mass_mₑ": 5.1, "effective_density_of_valence_states_at_300_K_per_cm3": 2.9e+20, "valence_top_at": "zone-boundary point k = (0.5, 0.5, 0)", "distance_to_the_next_valence_band_of_its_spin_eV": 0.15}, "ground_state": {"method": "r²SCAN+rVV10", "program": "dft", "energy_above_hull_meV_per_atom": 45, "magnetic_order": "antiferromagnetic"}, "notes_on_the_results": {"notes": ["HSE06 puts the conduction bottom at zone-boundary point k = (1, 0, −0.5), so the electrons' masses may differ from these.", "The gap of these bands, 1.33 eV, is well under HSE06's, 2.48, but HSE06 can overstate the gaps of such compounds, so either may be the nearer.", "The remaining notes are on the crystal's structure and ground state.", "The crystal's relaxation began in space group I222 with 8 atoms in the primitive cell, and didn't keep that symmetry."]}, "run_times": {"this_property": ["r²SCAN+rVV10 single point with band energies, 6 runs (8 atoms, 245 k-points, spin-polarised): from 11 s (bands at 1 k-point) to 30 s (bands at 320 k-points) on 16 vCPUs (AMD EPYC), summing to 2.3 min.", "BoltzTraP2, band interpolation and Boltzmann transport (8 atoms, 12 bands, 608 irreducible k-points): 14 s on 4 vCPUs (AMD EPYC).", "Together these used 37 vCPU-minutes."]}}